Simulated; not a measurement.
{"formula": "IrF4", "space_group": "P2_12_12_1", "property": "pair of antisites", "of": {"defect": "F and Ir on each other's sites", "charge": 0}, "method": {"name": "r²SCAN supercell, relaxed in a fixed cell", "program": "dft", "known_error": "It wasn't checked against measurement; in our tests larger cells changed it by up to 0.52 eV, and may change it by more where the two atoms aren't neighbours or leave their sites."}, "notes": ["Only the neutral defect was calculated, though in a crystal with a gap a charged one may cost less.", "An element's sites are numbered in the order in which the structure lists them.", "The values leave out spin–orbit coupling.", "The remaining notes are on the crystal's structure and ground state.", "With spin–orbit coupling a gap in r²SCAN is usually too narrow, so it needn't be nearer the real one than the gap without.", "The magnetic orders were compared without spin–orbit coupling, which is strong on Ir, and can change which is lowest.", "r²SCAN can choose the wrong magnetic order, or give one to a crystal that really has none."], "caution": "The crystal's structure or ground state is in some doubt; see the notes after the results.", "structure": {"cell": {"a": 4.98, "b": 5.502, "c": 9.152}, "sites": [["Ir", "4a", 0.1624, 0.1284, 0.1216], ["F", "4a", 0.0319, 0.8622, 0.7376], ["F", "4a", 0.0278, 0.8362, 0.2305], ["F", "4a", 0.1804, 0.0844, 0.49], ["F", "4a", 0.1784, 0.6104, 0.4982]], "relaxed_in": "r²SCAN", "starting_structure": "a calculated one from the Open Quantum Materials Database"}, "values": {"energy_to_exchange_two_nearby_atoms_eV": null}, "ground_state": {"method": "r²SCAN", "program": "dft", "energy_above_hull_meV_per_atom": 19, "magnetic_order": "ferromagnetic"}, "notes_on_the_results": {"notes": ["Its energy isn't settled. Of the 19 atoms over 5.2 Å away, it moves 1 by more than the 0.5 Å that is allowed. The largest such move is F's 1.02 Å, so the supercell may be too small for it, or the crystal unstable. The crystal itself has a lower form, into which the defect lets it relax. With both atoms back on their own sites, the supercell of 80 atoms relaxes to 10 meV per atom under the crystal, or 0.79 eV in all. There F has moved furthest, by 1.09 Å, and to within 0.1 Å the space group is P2_12_12_1. It changes the moments of atoms over 5.2 Å away by up to 0.5 μB, so the supercell has left the crystal's magnetic state. A pair that lies 1.88 eV above the cheapest fails a check. Of the 18 atoms over 5.0 Å away, it moves 5 by more than the 0.5 Å that is allowed. The largest such move is F's 1.00 Å, so the supercell may be too small for it, or the crystal unstable. In a supercell of 80 atoms that repeats every 10.7 Å, the calculation gave 4.78 eV for the exchange of F4–Ir (1.99 Å). The swap is set against the supercell relaxed without it, which lies 0.79 eV under the undistorted crystal. A lone swap's energy in this crystal may be very different, so nothing here counts as a value. A learned potential (PET-OMat) gave DFT its first guess. F2–Ir (2.01 Å) doesn't count, since on relaxing one of the two atoms goes back to its own site. But the exchange of F2–Ir (2.01 Å) then leaves another defect, with an atom of Ir 1.8 Å from the nearest Ir site. That takes only about 3.0 eV, on the relaxation's k-points and with no further check, so the crystal may disorder more easily than its swap suggests.", "The remaining notes are on the crystal's structure and ground state.", "Another structure of this formula, one from the Materials Project in space group Fdd2, lies 19 meV per atom below the crystal.", "Without a U, the gap in r²SCAN of a compound with moments on an open d shell can be several times too narrow."]}, "run_times": {"this_property": ["The learned potential PET-OMat, relaxations of a supercell with an antisite pair, 2 runs (80 atoms): 2.5 min (11 defect positions) and 2.7 min (5 defect positions) on 16 vCPUs (Intel Xeon).", "r²SCAN relaxation in a fixed cell, 19 runs (80 atoms, 16 k-points, spin-polarised): from 1.8 min (6 steps) to 12 min (15 steps) on 16 vCPUs, summing to 99 min.", "r²SCAN single point, 49 runs (spin-polarised): from 14 s (20 atoms, 180 k-points) to 3.9 min (80 atoms, 16 k-points) on 16 vCPUs, summing to 80 min.", "r²SCAN single point (20 atoms, 64 k-points, spin-polarised): 31 s on 4 vCPUs (Intel Xeon).", "Together these used 49 vCPU-hours.", "Its runs, timed or not, include those on the perfect crystal."]}}